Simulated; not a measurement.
{"material": "amorphous Be₀.₇Ga₀.₃O₁.₁₅ on GaN", "family": "amorphous insulators on GaN and silicon carbide", "design": {"channel": "GaN", "host": "Be", "guest": "Ga", "share": 0.3, "nitrogen": 0}, "what": "one periodic stack of amorphous Be₀.₇Ga₀.₃O₁.₁₅ and GaN(0001), with two interfaces", "formula": "Be47Ga140H18N120O86", "method": "Quenched from the melt with the learned potential PET-MAD, and partly relaxed in r²SCAN with the channel's inner planes held. The barriers use this stack's line-up, HSE06 edges for the channel, and dielectric-dependent PBE0 edges for the vibrating glass. The channel is two mirrored halves, whose backs are capped with hydrogen and face each other across a gap.", "check_against_measurements": {"summary": "Barriers for holes were compared with 18 photoemission values from three groups, mostly of simple oxides on GaN. A change of insulator within one group's values was 0.63 eV off, against 1.03 eV for predicting no change, but among the metal oxides alone it was hardly better than predicting no change. Barriers for electrons failed the same check (1.6 eV off, no better than no change), and oxynitrides, the interface's own dipole and the other properties are unchecked.", "properties": {"barrier for holes": {"bar": "missed, with an error in a change of 0.63 eV, where 0.5 was allowed and predicting no change gives 1.03", "least_change_taken_as_resolved": "0.65 eV"}}, "failed": {"barrier for electrons": "an error in a change of 1.63 eV, against a bar of 0.50 and 1.60 for predicting no change"}}, "known_limit": "Against 12 measured cases on GaN and SiC, ten of this method's conduction edges were within about 0.8 eV, as often high as low. MgO's was about 3 eV too low, and that of an oxide of Al and Ti 1.5 eV too high. So a change in the barrier for electrons between insulators was no better than predicting none.", "caveats": ["By our own rule, a cell is partly crystallised if its cations' strongest Bragg peak is over half a perfect crystal's. Glassy ones have 0.15 to 0.4 of it, and some lie between.", "The hybrid's gaps of these glasses can miss those of real films by about 2 eV either way. Silica's is 9.9 eV against a measured 8.9 (Afanas'ev and Stesmans, 2000), and MgO's barriers on GaN are 2.3 eV for holes and 0.1 for electrons, against a measured 1.2 and 2.8 (Supardan and colleagues, 2019)."], "quench_ps": 13.8, "partly_crystallised": false, "strongest_bragg_peak_of_the_cations": 0.153, "barriers_ev": {"electrons": 1.415, "holes": 1.916}, "r2scan_gap_at_one_k_point_ev": 2.264, "largest_force_left_ev_angstrom": 0.038, "structure_from_learned_potential": {"lattice_angstrom": [[9.567, 5.524, 0.0], [-9.567, 5.524, 0.0], [0.0, 0.0, 46.02]], "sites_fractional": [["Ga", 0.003, 0.5129, 0.6115], ["Ga", 0.1702, 0.8392, 0.6074], ["Ga", 0.9973, 0.998, 0.6094], ["Ga", 0.1617, 0.3353, 0.6097], ["Ga", 0.3334, 0.6693, 0.6078], ["Ga", 0.3319, 0.1661, 0.6083], ["Ga", 0.4921, 0.4909, 0.607], ["Ga", 0.6677, 0.8337, 0.608], ["Ga", 0.5085, 0.0008, 0.61], ["Ga", 0.6667, 0.3297, 0.6127], ["Ga", 0.8301, 0.662, 0.6096], ["Ga", 0.8361, 0.1715, 0.6095], ["N", 0.1685, 0.671, 0.5947], ["N", 0.3419, 0.0044, 0.5953], ["N", 0.1618, 0.1679, 0.5957], ["N", 0.3291, 0.4981, 0.5953], ["N", 0.5014, 0.8321, 0.595], ["N", 0.502, 0.33, 0.5956], ["N", 0.6625, 0.663, 0.5961], ["N", 0.8329, 0.002, 0.5959], ["N", 0.6697, 0.1688, 0.5954], ["N", 0.8304, 0.4968, 0.5966], ["N", 0.9955, 0.8302, 0.5954], ["N", 0.9997, 0.3419, 0.5965], ["Ga", 0.1661, 0.6665, 0.5528], ["Ga", 0.3354, 0.0008, 0.553], ["Ga", 0.1658, 0.1671, 0.5533], ["Ga", 0.3323, 0.4994, 0.5528], ["Ga", 0.5001, 0.8337, 0.5528], ["Ga", 0.5014, 0.3323, 0.5532], ["Ga", 0.6667, 0.6662, 0.5531], ["Ga", 0.8337, 0.0009, 0.5532], ["Ga", 0.6669, 0.1674, 0.5535], ["Ga", 0.8326, 0.4986, 0.554], ["Ga", 0.9989, 0.8326, 0.5531], ["Ga", 0.9999, 0.335, 0.5537], ["N", 0.0, 0.5, 0.5393], ["N", 0.1667, 0.8333, 0.5393], ["N", 0.0, 0.0, 0.5393], ["N", 0.1667, 0.3333, 0.5393], ["N", 0.3333, 0.6667, 0.5393], ["N", 0.3333, 0.1667, 0.5393], ["N", 0.5, 0.5, 0.5393], ["N", 0.6667, 0.8333, 0.5393], ["N", 0.5, 0.0, 0.5393], ["N", 0.6667, 0.3333, 0.5393], ["N", 0.8333, 0.6667, 0.5393], ["N", 0.8333, 0.1667, 0.5393], ["Ga", 0.0, 0.5, 0.4968], ["Ga", 0.1667, 0.8333, 0.4968], ["Ga", 0.0, 0.0, 0.4968], ["Ga", 0.1667, 0.3333, 0.4968], ["Ga", 0.3333, 0.6667, 0.4968], ["Ga", 0.3333, 0.1667, 0.4968], ["Ga", 0.5, 0.5, 0.4968], ["Ga", 0.6667, 0.8333, 0.4968], ["Ga", 0.5, 0.0, 0.4968], ["Ga", 0.6667, 0.3333, 0.4968], ["Ga", 0.8333, 0.6667, 0.4968], ["Ga", 0.8333, 0.1667, 0.4968], ["N", 0.1667, 0.6667, 0.4829], ["N", 0.3333, 1.0, 0.4829], ["N", 0.1667, 0.1667, 0.4829], ["N", 0.3333, 0.5, 0.4829], ["N", 0.5, 0.8333, 0.4829], ["N", 0.5, 0.3333, 0.4829], ["N", 0.6667, 0.6667, 0.4829], ["N", 0.8333, 1.0, 0.4829], ["N", 0.6667, 0.1667, 0.4829], ["N", 0.8333, 0.5, 0.4829], ["N", 0.0, 0.8333, 0.4829], ["N", 1.0, 0.3333, 0.4829], ["Ga", 0.1667, 0.6667, 0.4404], ["Ga", 0.3333, 1.0, 0.4404], ["Ga", 0.1667, 0.1667, 0.4404], ["Ga", 0.3333, 0.5, 0.4404], ["Ga", 0.5, 0.8333, 0.4404], ["Ga", 0.5, 0.3333, 0.4404], ["Ga", 0.6667, 0.6667, 0.4404], ["Ga", 0.8333, 1.0, 0.4404], ["Ga", 0.6667, 0.1667, 0.4404], ["Ga", 0.8333, 0.5, 0.4404], ["Ga", 0.0, 0.8333, 0.4404], ["Ga", 1.0, 0.3333, 0.4404], ["N", 0.0, 0.5, 0.4265], ["N", 0.1667, 0.8333, 0.4265], ["N", 0.0, 0.0, 0.4265], ["N", 0.1667, 0.3333, 0.4265], ["N", 0.3333, 0.6667, 0.4265], ["N", 0.3333, 0.1667, 0.4265], ["N", 0.5, 0.5, 0.4265], ["N", 0.6667, 0.8333, 0.4265], ["N", 0.5, 0.0, 0.4265], ["N", 0.6667, 0.3333, 0.4265], ["N", 0.8333, 0.6667, 0.4265], ["N", 0.8333, 0.1667, 0.4265], ["Ga", 0.0, 0.5, 0.3839], ["Ga", 0.1667, 0.8333, 0.3839], ["Ga", 0.0, 0.0, 0.3839], ["Ga", 0.1667, 0.3333, 0.3839], ["Ga", 0.3333, 0.6667, 0.3839], ["Ga", 0.3333, 0.1667, 0.3839], ["Ga", 0.5, 0.5, 0.3839], ["Ga", 0.6667, 0.8333, 0.3839], ["Ga", 0.5, 0.0, 0.3839], ["Ga", 0.6667, 0.3333, 0.3839], ["Ga", 0.8333, 0.6667, 0.3839], ["Ga", 0.8333, 0.1667, 0.3839], ["N", 0.1667, 0.6667, 0.37], ["N", 0.3333, 1.0, 0.37], ["N", 0.1667, 0.1667, 0.37], ["N", 0.3333, 0.5, 0.37], ["N", 0.5, 0.8333, 0.37], ["N", 0.5, 0.3333, 0.37], ["N", 0.6667, 0.6667, 0.37], ["N", 0.8333, 1.0, 0.37], ["N", 0.6667, 0.1667, 0.37], ["N", 0.8333, 0.5, 0.37], ["N", 0.0, 0.8333, 0.37], ["N", 1.0, 0.3333, 0.37], ["H", 0.3333, 1.0, 0.3479], ["H", 0.1667, 0.1667, 0.3479], ["H", 0.3333, 0.5, 0.3479], ["H", 0.5, 0.8333, 0.3479], ["H", 0.6667, 0.6667, 0.3479], ["H", 0.6667, 0.1667, 0.3479], ["H", 0.8333, 0.5, 0.3479], ["H", 0.0, 0.8333, 0.3479], ["H", 1.0, 0.3333, 0.3479], ["Ga", 0.0021, 0.4995, 0.0027], ["Ga", 0.1683, 0.83, 0.0012], ["Ga", 0.0032, 0.0037, 0.9971], ["Ga", 0.1683, 0.3319, 0.002], ["Ga", 0.3315, 0.6637, 0.0004], ["Ga", 0.3322, 0.1608, 0.0006], ["Ga", 0.4947, 0.4921, 0.9995], ["Ga", 0.6581, 0.8217, 0.9988], ["Ga", 0.5087, 0.0019, 0.9974], ["Ga", 0.6689, 0.3316, 0.0021], ["Ga", 0.8283, 0.6607, 0.9994], ["Ga", 0.8344, 0.1663, 0.0013], ["N", 0.1687, 0.6664, 0.0154], ["N", 0.338, 0.9969, 0.0131], ["N", 0.1664, 0.1631, 0.0146], ["N", 0.3331, 0.4987, 0.0149], ["N", 0.4995, 0.8328, 0.0131], ["N", 0.4986, 0.3287, 0.0137], ["N", 0.6629, 0.6588, 0.0142], ["N", 0.8303, 0.9928, 0.0115], ["N", 0.6676, 0.1647, 0.0153], ["N", 0.8353, 0.5014, 0.0146], ["N", 0.9979, 0.8321, 0.0116], ["N", 0.0013, 0.3319, 0.0154], ["Ga", 0.1677, 0.6669, 0.0572], ["Ga", 0.3351, 0.9999, 0.0559], ["Ga", 0.1663, 0.1657, 0.0565], ["Ga", 0.3336, 0.5002, 0.0567], ["Ga", 0.5003, 0.834, 0.0557], ["Ga", 0.4996, 0.3331, 0.0563], ["Ga", 0.666, 0.6656, 0.0562], ["Ga", 0.833, 0.9984, 0.0553], ["Ga", 0.6663, 0.1657, 0.0568], ["Ga", 0.8336, 0.5007, 0.0568], ["Ga", 0.9994, 0.8335, 0.0554], ["Ga", 0.0002, 0.333, 0.0572], ["N", 0.0, 0.5, 0.0703], ["N", 0.1667, 0.8333, 0.0703], ["N", 0.0, 0.0, 0.0703], ["N", 0.1667, 0.3333, 0.0703], ["N", 0.3333, 0.6667, 0.0703], ["N", 0.3333, 0.1667, 0.0703], ["N", 0.5, 0.5, 0.0703], ["N", 0.6667, 0.8333, 0.0703], ["N", 0.5, 0.0, 0.0703], ["N", 0.6667, 0.3333, 0.0703], ["N", 0.8333, 0.6667, 0.0703], ["N", 0.8333, 0.1667, 0.0703], ["Ga", 0.0, 0.5, 0.1129], ["Ga", 0.1667, 0.8333, 0.1129], ["Ga", 0.0, 0.0, 0.1129], ["Ga", 0.1667, 0.3333, 0.1129], ["Ga", 0.3333, 0.6667, 0.1129], ["Ga", 0.3333, 0.1667, 0.1129], ["Ga", 0.5, 0.5, 0.1129], ["Ga", 0.6667, 0.8333, 0.1129], ["Ga", 0.5, 0.0, 0.1129], ["Ga", 0.6667, 0.3333, 0.1129], ["Ga", 0.8333, 0.6667, 0.1129], ["Ga", 0.8333, 0.1667, 0.1129], ["N", 0.1667, 0.6667, 0.1268], ["N", 0.3333, 1.0, 0.1268], ["N", 0.1667, 0.1667, 0.1268], ["N", 0.3333, 0.5, 0.1268], ["N", 0.5, 0.8333, 0.1268], ["N", 0.5, 0.3333, 0.1268], ["N", 0.6667, 0.6667, 0.1268], ["N", 0.8333, 1.0, 0.1268], ["N", 0.6667, 0.1667, 0.1268], ["N", 0.8333, 0.5, 0.1268], ["N", 0.0, 0.8333, 0.1268], ["N", 1.0, 0.3333, 0.1268], ["Ga", 0.1667, 0.6667, 0.1693], ["Ga", 0.3333, 1.0, 0.1693], ["Ga", 0.1667, 0.1667, 0.1693], ["Ga", 0.3333, 0.5, 0.1693], ["Ga", 0.5, 0.8333, 0.1693], ["Ga", 0.5, 0.3333, 0.1693], ["Ga", 0.6667, 0.6667, 0.1693], ["Ga", 0.8333, 1.0, 0.1693], ["Ga", 0.6667, 0.1667, 0.1693], ["Ga", 0.8333, 0.5, 0.1693], ["Ga", 0.0, 0.8333, 0.1693], ["Ga", 1.0, 0.3333, 0.1693], ["N", 0.0, 0.5, 0.1832], ["N", 0.1667, 0.8333, 0.1832], ["N", 0.0, 0.0, 0.1832], ["N", 0.1667, 0.3333, 0.1832], ["N", 0.3333, 0.6667, 0.1832], ["N", 0.3333, 0.1667, 0.1832], ["N", 0.5, 0.5, 0.1832], ["N", 0.6667, 0.8333, 0.1832], ["N", 0.5, 0.0, 0.1832], ["N", 0.6667, 0.3333, 0.1832], ["N", 0.8333, 0.6667, 0.1832], ["N", 0.8333, 0.1667, 0.1832], ["Ga", 0.0, 0.5, 0.2257], ["Ga", 0.1667, 0.8333, 0.2257], ["Ga", 0.0, 0.0, 0.2257], ["Ga", 0.1667, 0.3333, 0.2257], ["Ga", 0.3333, 0.6667, 0.2257], ["Ga", 0.3333, 0.1667, 0.2257], ["Ga", 0.5, 0.5, 0.2257], ["Ga", 0.6667, 0.8333, 0.2257], ["Ga", 0.5, 0.0, 0.2257], ["Ga", 0.6667, 0.3333, 0.2257], ["Ga", 0.8333, 0.6667, 0.2257], ["Ga", 0.8333, 0.1667, 0.2257], ["N", 0.1667, 0.6667, 0.2397], ["N", 0.3333, 1.0, 0.2397], ["N", 0.1667, 0.1667, 0.2397], ["N", 0.3333, 0.5, 0.2397], ["N", 0.5, 0.8333, 0.2397], ["N", 0.5, 0.3333, 0.2397], ["N", 0.6667, 0.6667, 0.2397], ["N", 0.8333, 1.0, 0.2397], ["N", 0.6667, 0.1667, 0.2397], ["N", 0.8333, 0.5, 0.2397], ["N", 0.0, 0.8333, 0.2397], ["N", 1.0, 0.3333, 0.2397], ["H", 0.3333, 1.0, 0.2618], ["H", 0.1667, 0.1667, 0.2618], ["H", 0.3333, 0.5, 0.2618], ["H", 0.5, 0.8333, 0.2618], ["H", 0.6667, 0.6667, 0.2618], ["H", 0.6667, 0.1667, 0.2618], ["H", 0.8333, 0.5, 0.2618], ["H", 0.0, 0.8333, 0.2618], ["H", 1.0, 0.3333, 0.2618], ["O", 0.4566, 0.475, 0.96], ["Be", 0.3643, 0.0195, 0.883], ["Ga", 0.6897, 0.8411, 0.7807], ["O", 0.0317, 0.2557, 0.7707], ["O", 0.2399, 0.5218, 0.7924], ["O", 0.5432, 0.7193, 0.8022], ["Be", 0.6854, 0.1538, 0.6604], ["Be", 0.1353, 0.6619, 0.9484], ["O", 0.5283, 0.0492, 0.7857], ["O", 0.9353, 0.7862, 0.8694], ["Ga", 0.172, 0.1518, 0.7101], ["O", 0.5624, 0.9739, 0.739], ["O", 0.1483, 0.3072, 0.962], ["Ga", 0.9928, 0.2711, 0.6754], ["Ga", 0.4569, 0.5799, 0.8791], ["Be", 0.4226, 0.3668, 0.9346], ["Be", 0.7258, 0.4945, 0.7168], ["Ga", 0.9478, 0.3793, 0.8449], ["Be", 0.47, 0.6234, 0.95], ["O", 0.1586, 0.1316, 0.8636], ["O", 0.2731, 0.5605, 0.6948], ["O", 0.6971, 0.2028, 0.9164], ["O", 0.6908, 0.1753, 0.6936], ["O", 0.5943, 0.3219, 0.8201], ["Be", 0.4768, 0.1915, 0.8336], ["Be", 0.1285, 0.7372, 0.6643], ["O", 0.2714, 0.8906, 0.7669], ["Be", 0.7023, 0.1981, 0.9513], ["Be", 0.8359, 0.3354, 0.9021], ["O", 0.3329, 0.4493, 0.7481], ["O", 0.0783, 0.6136, 0.7361], ["O", 0.474, 0.4648, 0.6478], ["O", 0.1014, 0.8616, 0.7348], ["O", 0.8719, 0.4932, 0.9098], ["Be", 0.2421, 0.5215, 0.6623], ["O", 0.7999, 0.2657, 0.8689], ["Ga", 0.744, 0.4765, 0.9369], ["Be", 0.2275, 0.6636, 0.721], ["O", 0.706, 0.5024, 0.8621], ["Ga", 0.3739, 0.6606, 0.816], ["O", 0.8177, 0.84, 0.6971], ["Be", 0.7718, 0.6622, 0.8704], ["Be", 0.6656, 0.1114, 0.7229], ["O", 0.5665, 0.4062, 0.9184], ["Ga", 0.3565, 0.9414, 0.8027], ["Ga", 0.3173, 0.2964, 0.7681], ["O", 0.9943, 0.9801, 0.6495], ["O", 0.5101, 0.8154, 0.6923], ["Be", 0.742, 0.7443, 0.9467], ["Ga", 0.0133, 0.3429, 0.9476], ["O", 0.2269, 0.8718, 0.8724], ["Ga", 0.6296, 0.6246, 0.6627], ["Be", 0.2602, 0.2577, 0.8853], ["O", 0.2964, 0.1684, 0.6472], ["O", 0.0097, 0.7386, 0.6854], ["Be", 0.6678, 0.0692, 0.7704], ["Be", 0.9712, 0.5048, 0.714], ["O", 0.173, 0.0063, 0.6917], ["Ga", 0.1997, 0.1287, 0.8245], ["Be", 0.8951, 0.5629, 0.7966], ["Be", 0.2499, 0.0094, 0.7471], ["O", 0.6343, 0.7888, 0.7424], ["Be", 0.5487, 0.0305, 0.9241], ["O", 0.7724, 0.0329, 0.7881], ["O", 0.8449, 0.2052, 0.9623], ["Be", 0.9154, 0.171, 0.7949], ["Be", 0.9653, 0.8307, 0.7968], ["O", 0.8429, 0.0033, 0.8679], ["O", 0.5651, 0.0433, 0.9589], ["Ga", 0.9515, 0.2504, 0.7364], ["O", 0.3022, 0.1415, 0.9606], ["O", 0.0973, 0.9215, 0.9148], ["O", 0.6012, 0.3485, 0.7128], ["O", 0.397, 0.3917, 0.8708], ["O", 0.0196, 0.5828, 0.6494], ["O", 0.8359, 0.4856, 0.6962], ["Be", 0.3076, 0.6387, 0.928], ["O", 0.7886, 0.6245, 0.65], ["Be", 0.3685, 0.3111, 0.6628], ["O", 0.9941, 0.3604, 0.9094], ["O", 0.184, 0.8769, 0.646], ["O", 0.7951, 0.6433, 0.9581], ["O", 0.6174, 0.9697, 0.8983], ["O", 0.3029, 0.7826, 0.8231], ["Be", 0.6873, 0.3157, 0.6879], ["O", 0.5784, 0.9983, 0.6469], ["O", 0.244, 0.7729, 0.6928], ["O", 0.8764, 0.4708, 0.8228], ["Be", 0.5008, 0.2502, 0.7359], ["O", 0.2403, 0.2852, 0.8039], ["O", 0.4644, 0.17, 0.8674], ["O", 0.6645, 0.2897, 0.6516], ["O", 0.1821, 0.8128, 0.961], ["O", 0.4055, 0.0912, 0.7346], ["O", 0.8462, 0.1822, 0.6501], ["O", 0.0698, 0.542, 0.8663], ["Ga", 0.9375, 0.7946, 0.7145], ["O", 0.6211, 0.7529, 0.9606], ["Be", 0.3576, 0.7334, 0.6808], ["O", 0.1787, 0.6438, 0.9169], ["O", 0.0356, 0.0352, 0.9569], ["Ga", 0.2556, 0.9787, 0.9391], ["Be", 0.1349, 0.3538, 0.7982], ["Be", 0.6865, 0.7294, 0.719], ["Be", 0.1096, 0.7502, 0.7583], ["Be", 0.1685, 0.8641, 0.7019], ["O", 0.4237, 0.617, 0.9157], ["Ga", 0.2305, 0.7108, 0.8608], ["Be", 0.4463, 0.9982, 0.7536], ["O", 0.3995, 0.0094, 0.9147], ["Ga", 0.546, 0.3594, 0.88], ["O", 0.9927, 0.38, 0.7067], ["O", 0.0372, 0.5162, 0.9632], ["O", 0.3294, 0.6649, 0.6476], ["Be", 0.1817, 0.189, 0.9481], ["O", 0.8226, 0.786, 0.7829], ["Be", 0.8533, 0.896, 0.6656], ["O", 0.771, 0.1969, 0.7476], ["O", 0.6858, 0.8198, 0.6502], ["O", 0.3389, 0.0869, 0.818], ["Ga", 0.9728, 0.9664, 0.8567], ["Be", 0.9804, 0.9349, 0.931], ["Be", 0.5887, 0.8853, 0.6652], ["O", 0.3194, 0.3165, 0.6942], ["Be", 0.0813, 0.8418, 0.8861], ["O", 0.0048, 0.7159, 0.786], ["Ga", 0.384, 0.4942, 0.7102], ["O", 0.3421, 0.6536, 0.9607], ["O", 0.78, 0.6431, 0.7327], ["O", 0.3558, 0.6973, 0.7419], ["O", 0.15, 0.3701, 0.6506], ["Be", 0.9009, 0.5945, 0.669], ["O", 0.0095, 0.1625, 0.7058], ["O", 0.6927, 0.3328, 0.9628], ["Be", 0.1662, 0.0072, 0.658], ["O", 0.7501, 0.5108, 0.7818], ["Be", 0.0402, 0.5198, 0.9014], ["O", 0.4934, 0.3212, 0.7654], ["Be", 0.3129, 0.5688, 0.7618], ["Be", 0.6092, 0.3785, 0.7887], ["Be", 0.5139, 0.8168, 0.7289], ["O", 0.2735, 0.2632, 0.9185], ["Be", 0.7867, 0.648, 0.767], ["O", 0.6518, 0.6986, 0.8773], ["Be", 0.7313, 0.4303, 0.8358], ["Ga", 0.7192, 0.8795, 0.8939], ["O", 0.9998, 0.2826, 0.8205], ["O", 0.0311, 0.962, 0.8179], ["Be", 0.7128, 0.129, 0.8884], ["O", 0.2027, 0.1295, 0.7488], ["O", 0.8236, 0.8525, 0.9229], ["O", 0.5719, 0.5986, 0.7003], ["O", 0.3567, 0.637, 0.8565]]}, "structure_after_r2scan": {"lattice_angstrom": [[9.567, 5.524, 0.0], [-9.567, 5.524, 0.0], [0.0, 0.0, 46.02]], "sites_fractional": [["Ga", 0.0024, 0.5144, 0.6117], ["Ga", 0.1698, 0.8401, 0.6078], ["Ga", 0.9971, 0.9988, 0.6096], ["Ga", 0.1612, 0.3364, 0.6099], ["Ga", 0.3332, 0.6705, 0.6079], ["Ga", 0.3317, 0.1674, 0.6086], ["Ga", 0.4919, 0.492, 0.6073], ["Ga", 0.668, 0.8353, 0.6083], ["Ga", 0.5083, 0.0018, 0.6102], ["Ga", 0.6666, 0.3306, 0.6127], ["Ga", 0.8294, 0.6629, 0.6099], ["Ga", 0.8364, 0.1726, 0.6097], ["N", 0.1682, 0.6723, 0.5948], ["N", 0.3418, 0.0056, 0.5955], ["N", 0.1616, 0.1689, 0.5957], ["N", 0.3291, 0.4993, 0.5954], ["N", 0.5017, 0.8332, 0.5951], ["N", 0.5017, 0.3312, 0.5957], ["N", 0.6622, 0.6641, 0.5962], ["N", 0.833, 0.003, 0.5959], ["N", 0.6699, 0.1696, 0.5955], ["N", 0.8302, 0.4982, 0.5966], ["N", 0.9952, 0.8309, 0.5955], ["N", 0.9996, 0.3432, 0.5965], ["Ga", 0.1661, 0.6667, 0.553], ["Ga", 0.3354, 0.001, 0.5533], ["Ga", 0.1657, 0.1672, 0.5534], ["Ga", 0.3321, 0.4995, 0.553], ["Ga", 0.5001, 0.8338, 0.5529], ["Ga", 0.5012, 0.3324, 0.5534], ["Ga", 0.6666, 0.6664, 0.5533], ["Ga", 0.8337, 0.0011, 0.5533], ["Ga", 0.6671, 0.1675, 0.5536], ["Ga", 0.8327, 0.4988, 0.5541], ["Ga", 0.9989, 0.8327, 0.5532], ["Ga", 0.9998, 0.3352, 0.5538], ["N", 0.0, 0.5, 0.5393], ["N", 0.1667, 0.8333, 0.5393], ["N", 0.0, 0.0, 0.5393], ["N", 0.1667, 0.3333, 0.5393], ["N", 0.3333, 0.6667, 0.5393], ["N", 0.3333, 0.1667, 0.5393], ["N", 0.5, 0.5, 0.5393], ["N", 0.6667, 0.8333, 0.5393], ["N", 0.5, 0.0, 0.5393], ["N", 0.6667, 0.3333, 0.5393], ["N", 0.8333, 0.6667, 0.5393], ["N", 0.8333, 0.1667, 0.5393], ["Ga", 0.0, 0.5, 0.4968], ["Ga", 0.1667, 0.8333, 0.4968], ["Ga", 0.0, 0.0, 0.4968], ["Ga", 0.1667, 0.3333, 0.4968], ["Ga", 0.3333, 0.6667, 0.4968], ["Ga", 0.3333, 0.1667, 0.4968], ["Ga", 0.5, 0.5, 0.4968], ["Ga", 0.6667, 0.8333, 0.4968], ["Ga", 0.5, 0.0, 0.4968], ["Ga", 0.6667, 0.3333, 0.4968], ["Ga", 0.8333, 0.6667, 0.4968], ["Ga", 0.8333, 0.1667, 0.4968], ["N", 0.1667, 0.6667, 0.4829], ["N", 0.3333, 1.0, 0.4829], ["N", 0.1667, 0.1667, 0.4829], ["N", 0.3333, 0.5, 0.4829], ["N", 0.5, 0.8333, 0.4829], ["N", 0.5, 0.3333, 0.4829], ["N", 0.6667, 0.6667, 0.4829], ["N", 0.8333, 1.0, 0.4829], ["N", 0.6667, 0.1667, 0.4829], ["N", 0.8333, 0.5, 0.4829], ["N", 0.0, 0.8333, 0.4829], ["N", 1.0, 0.3333, 0.4829], ["Ga", 0.1667, 0.6667, 0.4404], ["Ga", 0.3333, 1.0, 0.4404], ["Ga", 0.1667, 0.1667, 0.4404], ["Ga", 0.3333, 0.5, 0.4404], ["Ga", 0.5, 0.8333, 0.4404], ["Ga", 0.5, 0.3333, 0.4404], ["Ga", 0.6667, 0.6667, 0.4404], ["Ga", 0.8333, 1.0, 0.4404], ["Ga", 0.6667, 0.1667, 0.4404], ["Ga", 0.8333, 0.5, 0.4404], ["Ga", 0.0, 0.8333, 0.4404], ["Ga", 1.0, 0.3333, 0.4404], ["N", 0.0, 0.5, 0.4265], ["N", 0.1667, 0.8333, 0.4265], ["N", 0.0, 0.0, 0.4265], ["N", 0.1667, 0.3333, 0.4265], ["N", 0.3333, 0.6667, 0.4265], ["N", 0.3333, 0.1667, 0.4265], ["N", 0.5, 0.5, 0.4265], ["N", 0.6667, 0.8333, 0.4265], ["N", 0.5, 0.0, 0.4265], ["N", 0.6667, 0.3333, 0.4265], ["N", 0.8333, 0.6667, 0.4265], ["N", 0.8333, 0.1667, 0.4265], ["Ga", 0.0, 0.5, 0.3839], ["Ga", 0.1667, 0.8333, 0.3839], ["Ga", 0.0, 0.0, 0.3839], ["Ga", 0.1667, 0.3333, 0.3839], ["Ga", 0.3333, 0.6667, 0.3839], ["Ga", 0.3333, 0.1667, 0.3839], ["Ga", 0.5, 0.5, 0.3839], ["Ga", 0.6667, 0.8333, 0.3839], ["Ga", 0.5, 0.0, 0.3839], ["Ga", 0.6667, 0.3333, 0.3839], ["Ga", 0.8333, 0.6667, 0.3839], ["Ga", 0.8333, 0.1667, 0.3839], ["N", 0.1667, 0.6667, 0.37], ["N", 0.3333, 1.0, 0.37], ["N", 0.1667, 0.1667, 0.37], ["N", 0.3333, 0.5, 0.37], ["N", 0.5, 0.8333, 0.37], ["N", 0.5, 0.3333, 0.37], ["N", 0.6667, 0.6667, 0.37], ["N", 0.8333, 1.0, 0.37], ["N", 0.6667, 0.1667, 0.37], ["N", 0.8333, 0.5, 0.37], ["N", 0.0, 0.8333, 0.37], ["N", 1.0, 0.3333, 0.37], ["H", 0.3333, 1.0, 0.3479], ["H", 0.1667, 0.1667, 0.3479], ["H", 0.3333, 0.5, 0.3479], ["H", 0.5, 0.8333, 0.3479], ["H", 0.6667, 0.6667, 0.3479], ["H", 0.6667, 0.1667, 0.3479], ["H", 0.8333, 0.5, 0.3479], ["H", 0.0, 0.8333, 0.3479], ["H", 1.0, 0.3333, 0.3479], ["Ga", 0.0029, 0.5004, 0.0027], ["Ga", 0.1688, 0.8308, 0.0011], ["Ga", 0.0041, 0.0046, 0.9971], ["Ga", 0.1687, 0.3325, 0.0019], ["Ga", 0.3324, 0.6649, 0.0004], ["Ga", 0.3327, 0.1614, 0.0005], ["Ga", 0.4953, 0.4932, 0.9994], ["Ga", 0.6588, 0.8225, 0.9987], ["Ga", 0.5097, 0.0032, 0.9973], ["Ga", 0.6698, 0.3327, 0.002], ["Ga", 0.8287, 0.6616, 0.9993], ["Ga", 0.8351, 0.1671, 0.0012], ["N", 0.1695, 0.6674, 0.0154], ["N", 0.3387, 0.9976, 0.0131], ["N", 0.1673, 0.1641, 0.0146], ["N", 0.3338, 0.4996, 0.0147], ["N", 0.5004, 0.8339, 0.0131], ["N", 0.4993, 0.3296, 0.0136], ["N", 0.6636, 0.6596, 0.0142], ["N", 0.8312, 0.9939, 0.0115], ["N", 0.6686, 0.1659, 0.0151], ["N", 0.8362, 0.5024, 0.0145], ["N", 0.9987, 0.8329, 0.0117], ["N", 0.0021, 0.3328, 0.0154], ["Ga", 0.1678, 0.6671, 0.0571], ["Ga", 0.3352, 1.0, 0.0558], ["Ga", 0.1664, 0.166, 0.0565], ["Ga", 0.3336, 0.5002, 0.0566], ["Ga", 0.5004, 0.8342, 0.0557], ["Ga", 0.4996, 0.3332, 0.0562], ["Ga", 0.666, 0.6656, 0.0562], ["Ga", 0.833, 0.9985, 0.0552], ["Ga", 0.6663, 0.1659, 0.0567], ["Ga", 0.8337, 0.5009, 0.0568], ["Ga", 0.9993, 0.8336, 0.0554], ["Ga", 0.0003, 0.3331, 0.0571], ["N", 0.0, 0.5, 0.0703], ["N", 0.1667, 0.8333, 0.0703], ["N", 0.0, 0.0, 0.0703], ["N", 0.1667, 0.3333, 0.0703], ["N", 0.3333, 0.6667, 0.0703], ["N", 0.3333, 0.1667, 0.0703], ["N", 0.5, 0.5, 0.0703], ["N", 0.6667, 0.8333, 0.0703], ["N", 0.5, 0.0, 0.0703], ["N", 0.6667, 0.3333, 0.0703], ["N", 0.8333, 0.6667, 0.0703], ["N", 0.8333, 0.1667, 0.0703], ["Ga", 0.0, 0.5, 0.1129], ["Ga", 0.1667, 0.8333, 0.1129], ["Ga", 0.0, 0.0, 0.1129], ["Ga", 0.1667, 0.3333, 0.1129], ["Ga", 0.3333, 0.6667, 0.1129], ["Ga", 0.3333, 0.1667, 0.1129], ["Ga", 0.5, 0.5, 0.1129], ["Ga", 0.6667, 0.8333, 0.1129], ["Ga", 0.5, 0.0, 0.1129], ["Ga", 0.6667, 0.3333, 0.1129], ["Ga", 0.8333, 0.6667, 0.1129], ["Ga", 0.8333, 0.1667, 0.1129], ["N", 0.1667, 0.6667, 0.1268], ["N", 0.3333, 1.0, 0.1268], ["N", 0.1667, 0.1667, 0.1268], ["N", 0.3333, 0.5, 0.1268], ["N", 0.5, 0.8333, 0.1268], ["N", 0.5, 0.3333, 0.1268], ["N", 0.6667, 0.6667, 0.1268], ["N", 0.8333, 1.0, 0.1268], ["N", 0.6667, 0.1667, 0.1268], ["N", 0.8333, 0.5, 0.1268], ["N", 0.0, 0.8333, 0.1268], ["N", 1.0, 0.3333, 0.1268], ["Ga", 0.1667, 0.6667, 0.1693], ["Ga", 0.3333, 1.0, 0.1693], ["Ga", 0.1667, 0.1667, 0.1693], ["Ga", 0.3333, 0.5, 0.1693], ["Ga", 0.5, 0.8333, 0.1693], ["Ga", 0.5, 0.3333, 0.1693], ["Ga", 0.6667, 0.6667, 0.1693], ["Ga", 0.8333, 1.0, 0.1693], ["Ga", 0.6667, 0.1667, 0.1693], ["Ga", 0.8333, 0.5, 0.1693], ["Ga", 0.0, 0.8333, 0.1693], ["Ga", 1.0, 0.3333, 0.1693], ["N", 0.0, 0.5, 0.1832], ["N", 0.1667, 0.8333, 0.1832], ["N", 0.0, 0.0, 0.1832], ["N", 0.1667, 0.3333, 0.1832], ["N", 0.3333, 0.6667, 0.1832], ["N", 0.3333, 0.1667, 0.1832], ["N", 0.5, 0.5, 0.1832], ["N", 0.6667, 0.8333, 0.1832], ["N", 0.5, 0.0, 0.1832], ["N", 0.6667, 0.3333, 0.1832], ["N", 0.8333, 0.6667, 0.1832], ["N", 0.8333, 0.1667, 0.1832], ["Ga", 0.0, 0.5, 0.2257], ["Ga", 0.1667, 0.8333, 0.2257], ["Ga", 0.0, 0.0, 0.2257], ["Ga", 0.1667, 0.3333, 0.2257], ["Ga", 0.3333, 0.6667, 0.2257], ["Ga", 0.3333, 0.1667, 0.2257], ["Ga", 0.5, 0.5, 0.2257], ["Ga", 0.6667, 0.8333, 0.2257], ["Ga", 0.5, 0.0, 0.2257], ["Ga", 0.6667, 0.3333, 0.2257], ["Ga", 0.8333, 0.6667, 0.2257], ["Ga", 0.8333, 0.1667, 0.2257], ["N", 0.1667, 0.6667, 0.2397], ["N", 0.3333, 1.0, 0.2397], ["N", 0.1667, 0.1667, 0.2397], ["N", 0.3333, 0.5, 0.2397], ["N", 0.5, 0.8333, 0.2397], ["N", 0.5, 0.3333, 0.2397], ["N", 0.6667, 0.6667, 0.2397], ["N", 0.8333, 1.0, 0.2397], ["N", 0.6667, 0.1667, 0.2397], ["N", 0.8333, 0.5, 0.2397], ["N", 0.0, 0.8333, 0.2397], ["N", 1.0, 0.3333, 0.2397], ["H", 0.3333, 1.0, 0.2618], ["H", 0.1667, 0.1667, 0.2618], ["H", 0.3333, 0.5, 0.2618], ["H", 0.5, 0.8333, 0.2618], ["H", 0.6667, 0.6667, 0.2618], ["H", 0.6667, 0.1667, 0.2618], ["H", 0.8333, 0.5, 0.2618], ["H", 0.0, 0.8333, 0.2618], ["H", 1.0, 0.3333, 0.2618], ["O", 0.4561, 0.4761, 0.9599], ["Be", 0.3645, 0.0219, 0.8827], ["Ga", 0.6916, 0.8472, 0.7808], ["O", 0.0324, 0.2628, 0.7706], ["O", 0.2425, 0.5277, 0.7929], ["O", 0.5483, 0.7293, 0.8034], ["Be", 0.6851, 0.1567, 0.6604], ["Be", 0.1342, 0.6627, 0.9483], ["O", 0.5288, 0.0535, 0.7856], ["O", 0.9359, 0.789, 0.8693], ["Ga", 0.1713, 0.1542, 0.7103], ["O", 0.5607, 0.9772, 0.7388], ["O", 0.1476, 0.3067, 0.962], ["Ga", 0.992, 0.275, 0.6756], ["Ga", 0.4577, 0.5825, 0.879], ["Be", 0.4231, 0.371, 0.934], ["Be", 0.7242, 0.4979, 0.717], ["Ga", 0.9473, 0.383, 0.8449], ["Be", 0.4692, 0.6245, 0.95], ["O", 0.1596, 0.1343, 0.8637], ["O", 0.2722, 0.5628, 0.6947], ["O", 0.6986, 0.2051, 0.9165], ["O", 0.6901, 0.1783, 0.6937], ["O", 0.5934, 0.3261, 0.82], ["Be", 0.4762, 0.195, 0.8335], ["Be", 0.1252, 0.7397, 0.6647], ["O", 0.2712, 0.8954, 0.7672], ["Be", 0.703, 0.1998, 0.9512], ["Be", 0.8367, 0.3368, 0.902], ["O", 0.3319, 0.4543, 0.7482], ["O", 0.0761, 0.6167, 0.7367], ["O", 0.472, 0.4664, 0.6481], ["O", 0.0992, 0.8648, 0.7351], ["O", 0.8728, 0.4946, 0.9098], ["Be", 0.2413, 0.5241, 0.6624], ["O", 0.8, 0.268, 0.869], ["Ga", 0.7438, 0.4775, 0.9366], ["Be", 0.225, 0.6691, 0.7219], ["O", 0.7068, 0.5055, 0.8619], ["Ga", 0.3775, 0.6671, 0.8164], ["O", 0.8166, 0.8449, 0.6976], ["Be", 0.7728, 0.6652, 0.8703], ["Be", 0.665, 0.1143, 0.723], ["O", 0.5668, 0.4085, 0.9182], ["Ga", 0.3572, 0.9461, 0.8028], ["Ga", 0.3157, 0.3009, 0.7682], ["O", 0.9922, 0.9816, 0.6497], ["O", 0.5079, 0.8176, 0.6924], ["Be", 0.7412, 0.7446, 0.9464], ["Ga", 0.0138, 0.3441, 0.9474], ["O", 0.2271, 0.8746, 0.8723], ["Ga", 0.6275, 0.6267, 0.663], ["Be", 0.2606, 0.2599, 0.8853], ["O", 0.2957, 0.1713, 0.6475], ["O", 0.0071, 0.7419, 0.6856], ["Be", 0.669, 0.0751, 0.7707], ["Be", 0.97, 0.5082, 0.7144], ["O", 0.174, 0.0097, 0.6919], ["Ga", 0.1996, 0.1333, 0.8243], ["Be", 0.8953, 0.5679, 0.7968], ["Be", 0.2498, 0.0138, 0.7475], ["O", 0.6307, 0.7903, 0.7427], ["Be", 0.548, 0.0311, 0.924], ["O", 0.7739, 0.0395, 0.7879], ["O", 0.8454, 0.2071, 0.9623], ["Be", 0.917, 0.1777, 0.7947], ["Be", 0.9665, 0.8357, 0.7967], ["O", 0.8452, 0.0074, 0.8684], ["O", 0.566, 0.0448, 0.9588], ["Ga", 0.9504, 0.2527, 0.7364], ["O", 0.3007, 0.1404, 0.9608], ["O", 0.0975, 0.9229, 0.9147], ["O", 0.6, 0.3518, 0.7128], ["O", 0.3971, 0.3939, 0.8708], ["O", 0.0175, 0.586, 0.6496], ["O", 0.8348, 0.4894, 0.6966], ["Be", 0.3086, 0.6418, 0.9279], ["O", 0.7867, 0.627, 0.6503], ["Be", 0.3679, 0.3137, 0.6632], ["O", 0.9954, 0.3626, 0.9092], ["O", 0.1833, 0.8794, 0.6462], ["O", 0.7941, 0.6438, 0.9581], ["O", 0.617, 0.9719, 0.8981], ["O", 0.3057, 0.7882, 0.8233], ["Be", 0.686, 0.3184, 0.688], ["O", 0.5775, 0.0009, 0.6471], ["O", 0.2416, 0.7754, 0.6933], ["O", 0.8755, 0.4733, 0.8226], ["Be", 0.499, 0.2547, 0.736], ["O", 0.2401, 0.2904, 0.804], ["O", 0.4651, 0.1724, 0.8672], ["O", 0.6649, 0.2926, 0.6517], ["O", 0.1816, 0.8132, 0.9609], ["O", 0.4049, 0.0958, 0.7349], ["O", 0.8455, 0.1844, 0.6503], ["O", 0.0699, 0.5453, 0.8664], ["Ga", 0.9354, 0.7976, 0.7148], ["O", 0.6209, 0.7534, 0.9606], ["Be", 0.3549, 0.7341, 0.6813], ["O", 0.1789, 0.6458, 0.917], ["O", 0.0348, 0.0349, 0.9569], ["Ga", 0.2552, 0.9792, 0.9388], ["Be", 0.1358, 0.3599, 0.7984], ["Be", 0.6837, 0.7329, 0.7191], ["Be", 0.1087, 0.7548, 0.7588], ["Be", 0.1671, 0.8671, 0.7022], ["O", 0.4234, 0.6175, 0.9157], ["Ga", 0.2303, 0.7137, 0.8606], ["Be", 0.4465, 0.0033, 0.7536], ["O", 0.3999, 0.0116, 0.9145], ["Ga", 0.5467, 0.3618, 0.8797], ["O", 0.9916, 0.3837, 0.7068], ["O", 0.0383, 0.517, 0.9633], ["O", 0.3282, 0.668, 0.6477], ["Be", 0.1824, 0.1894, 0.9481], ["O", 0.8253, 0.7928, 0.7822], ["Be", 0.8517, 0.8988, 0.666], ["O", 0.7702, 0.2008, 0.7476], ["O", 0.6842, 0.8216, 0.6504], ["O", 0.3388, 0.0916, 0.8178], ["Ga", 0.9739, 0.9697, 0.8567], ["Be", 0.9801, 0.9355, 0.9308], ["Be", 0.586, 0.8867, 0.6653], ["O", 0.3186, 0.319, 0.6945], ["Be", 0.0815, 0.8442, 0.8859], ["O", 0.0067, 0.7206, 0.7869], ["Ga", 0.3822, 0.4966, 0.7103], ["O", 0.3429, 0.6557, 0.9608], ["O", 0.7772, 0.6459, 0.7327], ["O", 0.3532, 0.7011, 0.7421], ["O", 0.1486, 0.3735, 0.6506], ["Be", 0.8986, 0.5974, 0.6692], ["O", 0.0093, 0.1662, 0.706], ["O", 0.6936, 0.3345, 0.9628], ["Be", 0.168, 0.0108, 0.6583], ["O", 0.7489, 0.5172, 0.7822], ["Be", 0.0409, 0.5222, 0.9012], ["O", 0.4924, 0.3265, 0.7654], ["Be", 0.3115, 0.573, 0.7621], ["Be", 0.608, 0.3833, 0.7886], ["Be", 0.5117, 0.8202, 0.729], ["O", 0.274, 0.2642, 0.9185], ["Be", 0.7824, 0.6521, 0.7669], ["O", 0.6524, 0.7011, 0.8773], ["Be", 0.7311, 0.4344, 0.8354], ["Ga", 0.7195, 0.8821, 0.8938], ["O", 0.0004, 0.2875, 0.8204], ["O", 0.0314, 0.9664, 0.8178], ["Be", 0.7124, 0.131, 0.8882], ["O", 0.2016, 0.1326, 0.7491], ["O", 0.8232, 0.8537, 0.9229], ["O", 0.5703, 0.6023, 0.7005], ["O", 0.357, 0.6404, 0.8568]]}, "definitions": "The barrier for holes is the channel's valence edge less the insulator's, and that for electrons is the insulator's conduction edge less the channel's. By our own rule, the glass's valence edge passes over one filled level for every 20 anions, which in oxides usually puts it 0.2 to 0.7 eV under the highest, and with nitrogen can put it further. Its conduction edge passes over up to as many empty levels that are spread over fewer than ten atoms.", "run_times": ["r²SCAN and HSE06 on the channel's crystal (4 atoms): 11 s on 16 vCPUs (Intel Xeon).", "melt, quench and vibrations of the glass with PET-MAD, 6 runs (142 atoms): 1,276 to 2,958 s each on 4 vCPUs (AMD EPYC, Intel Xeon).", "r²SCAN relaxation of the glass in the DFT code, 6 runs (142 atoms): 144 to 453 s each on 16 vCPUs (AMD EPYC).", "levels of the glass in the DFT code, once with HSE06 and twice with dielectric-dependent PBE0, 6 runs (142 atoms): 230 to 778 s each on 16 vCPUs (AMD EPYC, Intel Xeon).", "melt and quench of the insulator on the channel with PET-MAD, 10 runs (321 atoms): 664 to 4,198 s each on 16 vCPUs (AMD EPYC, Intel Xeon).", "r²SCAN relaxation of the stack in the DFT code, 10 runs (411 atoms): 294 to 459 s each on 16 vCPUs (AMD EPYC, Intel Xeon)."]}